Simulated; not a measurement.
{"material": "amorphous SiO₂/largely crystalline HfO₂ with an oxide layer of 75% Sn and 25% Ag", "family": "dipole layers between amorphous silica and largely crystalline hafnia", "design": {"dopant": "Sn", "codopant": "Ag", "share": 25}, "added_cations_1e14_per_cm2": {"Ag": 1.81, "Sn": 5.44}, "method": "Learned potentials made this structure. NEP89 quenched the two films, and PET-MAD relaxed them, and then, with every mass set to 25 u, melted the middle of the stack at 5000 K, held it at 3200 K for 4.5 ps, cooled it to 1400 K in 9 ps and then to 100 K, and relaxed it. r²SCAN at 500 eV (PAW, Γ point, dipole correction) then relaxed it for up to 12 steps, towards 0.12 eV/Å. Atoms tagged 0 stayed where the potentials put them, and those tagged 2 moved as one body. The undoped stacks' and crystalline oxides' values were calculated beforehand in the DFT code, with the same PAW files. A threshold shift is the vacuum step of a blank, which is the same stack with a layer of HfO₂, less this stack's.", "check_against_measurements": "This method missed its check: for six elements, differences between mean shifts were 0.32 V off, where 0.25 was allowed and predicting no change gives 0.44. That supports a large change's direction, and not its size. The other quantities are unchecked. No measured shift was compared for Ag. No measured shift was compared for Sn.", "limits": "There is no silicon channel, gate metal or fixed charge, and the layer was put at the interface by hand. The potentials have no explicit long-range electrostatics. PET-MAD's energies favour large dipoles more than r²SCAN's do, so it probably exaggerates differences between layers. The slab's free faces can set its gap. The melt's height is fixed by an assumed volume for each oxide, which the added thickness mostly repeats.", "note": "This is one small glass. Its step scatters from glass to glass by 0.6 to 1.2 V, depending on the layer, so only the mean of many is a prediction. A state's shares are as the DFT code divides it among the atoms, and another division would give other shares.", "zero_of_the_shifts": "The blank only adds HfO₂ to HfO₂, which should shift nothing, yet its vacuum step lies 0.26 ± 0.05 V from that of the stack with no layer, for an unknown cause. So the zero of these shifts is unsure by about that much, and those from the blank were mostly more negative than the measured ones. This layer's mean shift is negative from the blank and positive from the stack with no layer, so the calculation doesn't show which way it moves a threshold.", "threshold_shift_of_all_cells_V": {"mean": -0.268, "standard_error": 0.071, "cells": 116, "mean_from_the_stack_with_no_layer": 0.018}, "r2SCAN": {"vacuum_step_hafnia_less_silica_eV": -0.276, "slab_gap_eV": 1.283, "highest_filled_state_shares": {"O": 0.38, "Si": 0.02, "Hf": 0.0, "Ag": 0.59, "Sn": 0.0}, "lowest_empty_state_shares": {"O": 0.56, "Si": 0.08, "Hf": 0.0, "Ag": 0.0, "Sn": 0.36}, "threshold_shift_V": -1.668, "largest_force_left_eV_per_angstrom": 0.098, "dopants": {"Ag": {"effective_coordination_number": 3.76, "oxygen_bond_angstrom": 2.354, "share_of_its_oxygens_on_Si": 0.5, "share_of_its_oxygens_on_Hf": 0.62}, "Sn": {"effective_coordination_number": 5.07, "oxygen_bond_angstrom": 2.036, "share_of_its_oxygens_on_Si": 0.33, "share_of_its_oxygens_on_Hf": 0.67}}, "Si_O_Si_bridges": 39, "oxygens_on_one_Si": 17, "O_O_bonds": 0}, "structure_from_the_learned_potentials": {"cell_angstrom": [10.5, 10.5, 29.0], "elements": "O O O O O Si Si O Si Si Si Si O O O O O O Si O O O Si O Si Si O Si Si O O O O O O Si O O O O Si O O O O Si Si Si O O O Si Si Si O O O O O O O Si O O O Si O O Si Si O O Hf Hf O Hf Hf O Hf O O O O O Hf O O O O Hf O O Hf Hf Hf Hf Hf O Hf O O Hf Hf O O O O O O O O Hf O O Hf O Hf O O O O O Hf O O Hf O O O O O Hf O O O O Hf O Hf O O O Hf O O O O Ag Sn O O Sn Ag O Sn Sn Sn O O O Sn O O O O", "tags": "111000101010110100111100010011000101110011101011010100111101110001110000212121122211121111122121111122212111222222222221211111122122211121121222111111111111111111111", "positions_angstrom": [[7.408, 0.639, 9.797], [1.287, 7.741, 9.687], [9.648, 9.094, 13.031], [3.056, 2.138, 5.23], [9.836, 2.84, 7.523], [6.588, 8.017, 8.48], [8.262, 8.576, 13.723], [6.633, 6.939, 7.276], [2.756, 8.258, 9.222], [5.746, 5.693, 6.788], [5.884, 2.946, 13.239], [9.728, 3.36, 5.969], [9.448, 9.582, 10.364], [3.619, 8.573, 15.22], [7.892, 8.933, 8.325], [0.193, 3.135, 11.857], [4.562, 0.267, 6.398], [6.863, 2.815, 7.463], [6.288, 8.033, 11.557], [0.65, 0.482, 11.875], [6.287, 1.884, 12.038], [6.497, 7.496, 10.021], [1.737, 2.535, 6.064], [1.404, 1.349, 7.14], [3.181, 6.99, 6.643], [1.136, 6.143, 9.896], [0.522, 5.616, 8.472], [4.098, 9.515, 7.264], [9.752, 10.192, 11.853], [7.49, 7.688, 12.58], [2.936, 9.624, 8.416], [5.341, 8.984, 8.153], [10.031, 4.957, 6.094], [2.562, 2.178, 11.061], [1.696, 6.51, 6.242], [0.932, 1.954, 11.167], [3.603, 8.3, 10.574], [2.287, 7.142, 12.594], [3.284, 7.019, 8.278], [5.412, 4.876, 8.149], [2.469, 9.152, 16.211], [0.495, 1.721, 9.61], [7.011, 4.009, 13.787], [1.871, 3.975, 6.832], [2.231, 9.321, 20.206], [6.883, 3.196, 5.868], [2.691, 4.717, 14.893], [1.12, 5.976, 12.824], [3.531, 8.483, 6.141], [2.013, 4.719, 13.377], [0.426, 2.668, 5.108], [3.526, 7.048, 11.595], [5.512, 3.273, 8.263], [0.095, 1.511, 8.096], [0.464, 5.774, 11.29], [5.036, 7.097, 12.15], [2.969, 5.644, 10.589], [8.605, 7.753, 15.07], [6.562, 4.777, 5.739], [2.35, 0.267, 16.375], [8.457, 0.655, 12.158], [8.553, 10.159, 9.125], [9.449, 0.382, 7.998], [4.343, 6.039, 6.063], [8.344, 2.953, 5.261], [7.012, 0.588, 11.394], [5.519, 1.96, 14.499], [5.204, 3.026, 9.826], [0.892, 5.282, 6.934], [4.426, 1.811, 6.021], [4.299, 2.592, 7.444], [5.72, 2.302, 5.173], [7.421, 1.743, 23.462], [0.418, 2.729, 19.812], [2.168, 0.6, 23.881], [5.925, 0.151, 18.605], [3.92, 1.75, 23.462], [5.754, 1.607, 20.021], [1.978, 0.146, 18.527], [2.165, 5.853, 23.889], [0.418, 3.003, 21.883], [9.168, 8.293, 23.831], [5.593, 4.043, 20.128], [2.105, 1.525, 20.041], [3.874, 2.602, 19.858], [5.673, 0.6, 23.885], [5.721, 3.576, 16.677], [2.203, 4.055, 20.204], [3.921, 1.183, 18.267], [9.166, 0.381, 18.275], [3.852, 6.334, 17.714], [0.416, 5.529, 22.075], [3.916, 7.003, 23.459], [4.312, 2.193, 16.418], [9.169, 9.661, 22.352], [9.353, 5.481, 18.609], [4.006, 7.96, 19.556], [6.444, 6.159, 16.426], [7.467, 2.842, 19.774], [9.192, 4.074, 20.231], [9.166, 5.851, 23.892], [0.417, 1.746, 23.462], [5.67, 9.664, 22.356], [7.472, 1.592, 18.173], [5.668, 5.856, 23.888], [0.432, 1.476, 18.035], [7.171, 9.715, 14.204], [4.666, 3.846, 12.663], [7.421, 0.278, 22.064], [5.668, 3.042, 23.836], [9.169, 3.038, 23.844], [2.167, 9.667, 22.353], [2.165, 8.294, 23.825], [0.417, 8.255, 21.872], [7.419, 7.0, 23.461], [0.417, 0.282, 22.066], [9.168, 4.41, 22.37], [7.428, 3.001, 21.883], [5.664, 8.296, 23.831], [5.498, 6.665, 19.62], [3.919, 8.255, 21.873], [2.893, 8.842, 17.831], [10.42, 6.785, 15.891], [8.338, 2.468, 15.516], [2.358, 6.695, 19.885], [7.6, 8.4, 16.876], [5.63, 8.474, 17.261], [7.423, 8.25, 21.875], [3.917, 5.528, 22.076], [7.659, 9.504, 18.662], [3.922, 0.281, 22.069], [5.668, 4.416, 22.367], [2.17, 3.041, 23.836], [5.652, 0.58, 16.557], [9.19, 1.534, 20.015], [0.683, 6.614, 17.947], [0.416, 7.002, 23.458], [9.243, 4.988, 16.236], [5.522, 5.146, 18.414], [9.167, 0.595, 23.882], [0.117, 9.523, 18.787], [7.42, 5.527, 22.075], [2.165, 4.414, 22.365], [3.92, 3.003, 21.88], [4.038, 5.617, 14.863], [1.636, 5.328, 16.0], [8.901, 7.172, 17.501], [9.098, 3.338, 13.158], [0.689, 7.846, 19.769], [7.507, 4.491, 18.359], [0.434, 4.12, 18.327], [4.653, 7.11, 16.023], [0.203, 2.969, 16.043], [9.569, 6.769, 20.06], [2.162, 5.256, 18.331], [3.75, 3.672, 10.987], [7.206, 0.864, 15.34], [6.171, 9.676, 11.544], [3.718, 3.792, 18.145], [1.068, 8.416, 15.874], [7.412, 4.312, 15.833], [8.552, 10.232, 16.398], [2.956, 3.172, 15.335], [0.038, 6.367, 13.892], [5.2, 9.5, 20.061]]}, "structure_after_r2SCAN": {"cell_angstrom": [10.5, 10.5, 29.0], "elements": "O O O O O Si Si O Si Si Si Si O O O O O O Si O O O Si O Si Si O Si Si O O O O O O Si O O O O Si O O O O Si Si Si O O O Si Si Si O O O O O O O Si O O O Si O O Si Si O O Hf Hf O Hf Hf O Hf O O O O O Hf O O O O Hf O O Hf Hf Hf Hf Hf O Hf O O Hf Hf O O O O O O O O Hf O O Hf O Hf O O O O O Hf O O Hf O O O O O Hf O O O O Hf O Hf O O O Hf O O O O Ag Sn O O Sn Ag O Sn Sn Sn O O O Sn O O O O", "tags": "111000101010110100111100010011000101110011101011010100111101110001110000212121122211121111122121111122212111222222222221211111122122211121121222111111111111111111111", "positions_angstrom": [[7.494, 0.559, 9.828], [1.323, 7.685, 9.726], [9.759, 8.764, 12.931], [3.056, 2.138, 5.23], [9.836, 2.84, 7.523], [6.588, 8.017, 8.48], [8.393, 8.139, 13.601], [6.633, 6.939, 7.276], [2.772, 8.255, 9.246], [5.746, 5.693, 6.788], [5.936, 2.572, 13.244], [9.728, 3.36, 5.969], [9.528, 9.457, 10.311], [3.72, 7.963, 15.067], [7.892, 8.933, 8.325], [0.274, 2.94, 11.959], [4.562, 0.267, 6.398], [6.863, 2.815, 7.463], [6.371, 7.804, 11.502], [0.704, 0.293, 11.841], [6.334, 1.638, 11.965], [6.493, 7.343, 9.94], [1.737, 2.535, 6.064], [1.404, 1.349, 7.14], [3.181, 6.99, 6.643], [1.237, 6.072, 9.866], [0.522, 5.616, 8.472], [4.098, 9.515, 7.264], [9.828, 9.959, 11.843], [7.636, 7.334, 12.382], [2.936, 9.624, 8.416], [5.341, 8.984, 8.153], [10.031, 4.957, 6.094], [2.593, 2.015, 10.993], [1.696, 6.51, 6.242], [0.972, 1.788, 11.176], [3.611, 8.24, 10.608], [2.334, 6.884, 12.573], [3.284, 7.019, 8.278], [5.412, 4.876, 8.149], [2.559, 8.544, 16.038], [0.475, 1.677, 9.62], [7.061, 3.602, 13.832], [1.871, 3.975, 6.832], [2.309, 8.629, 20.036], [6.883, 3.196, 5.868], [2.823, 4.191, 14.704], [1.246, 5.616, 12.709], [3.531, 8.483, 6.141], [2.258, 4.377, 13.118], [0.426, 2.668, 5.108], [3.567, 6.924, 11.56], [5.512, 3.273, 8.263], [0.095, 1.511, 8.096], [0.563, 5.533, 11.191], [5.083, 6.93, 12.096], [3.046, 5.568, 10.494], [8.7, 7.226, 14.898], [6.562, 4.777, 5.739], [2.446, -0.342, 16.216], [8.523, 0.384, 12.208], [8.616, 10.104, 9.126], [9.449, 0.382, 7.998], [4.343, 6.039, 6.063], [8.344, 2.953, 5.261], [7.1, 0.361, 11.399], [5.569, 1.472, 14.397], [5.196, 3.02, 9.825], [0.892, 5.282, 6.934], [4.426, 1.811, 6.021], [4.299, 2.592, 7.444], [5.72, 2.302, 5.173], [7.505, 1.014, 23.299], [0.495, 2.041, 19.65], [2.252, -0.129, 23.718], [5.98, -0.52, 18.43], [4.004, 1.021, 23.298], [5.835, 0.914, 19.867], [2.064, -0.514, 18.367], [2.249, 5.124, 23.726], [0.502, 2.274, 21.72], [9.252, 7.564, 23.668], [5.676, 3.353, 19.946], [2.182, 0.841, 19.887], [3.956, 1.909, 19.7], [5.757, -0.129, 23.722], [5.765, 2.957, 16.585], [2.283, 3.361, 20.046], [3.998, 0.525, 18.113], [9.255, -0.284, 18.131], [3.922, 5.689, 17.605], [0.5, 4.8, 21.912], [4.0, 6.274, 23.296], [4.342, 1.596, 16.242], [9.253, 8.932, 22.19], [9.452, 4.809, 18.45], [4.087, 7.271, 19.435], [6.54, 5.58, 16.369], [7.538, 2.146, 19.612], [9.267, 3.383, 20.046], [9.25, 5.122, 23.729], [0.501, 1.017, 23.299], [5.754, 8.936, 22.193], [7.547, 0.928, 18.002], [5.752, 5.127, 23.726], [0.515, 0.806, 17.877], [7.256, 9.228, 14.053], [4.742, 3.514, 12.7], [7.505, -0.451, 21.901], [5.752, 2.313, 23.673], [9.253, 2.309, 23.682], [2.251, 8.938, 22.19], [2.249, 7.566, 23.662], [0.501, 7.526, 21.709], [7.503, 6.272, 23.298], [0.501, -0.447, 21.904], [9.252, 3.682, 22.207], [7.512, 2.272, 21.72], [5.748, 7.567, 23.668], [5.595, 6.002, 19.49], [4.003, 7.526, 21.71], [2.977, 8.192, 17.651], [10.52, 6.183, 15.76], [8.41, 1.894, 15.425], [2.432, 6.009, 19.758], [7.69, 7.746, 16.747], [5.706, 7.907, 17.127], [7.507, 7.521, 21.712], [4.001, 4.799, 21.913], [7.742, 8.845, 18.504], [4.006, -0.448, 21.906], [5.752, 3.687, 22.204], [2.254, 2.312, 23.674], [5.69, -0.007, 16.386], [9.262, 0.847, 19.858], [0.79, 5.942, 17.789], [0.5, 6.274, 23.296], [9.37, 4.377, 16.119], [5.589, 4.496, 18.278], [9.251, -0.134, 23.72], [0.194, 8.851, 18.639], [7.504, 4.798, 21.912], [2.249, 3.685, 22.202], [4.004, 2.274, 21.716], [4.185, 5.057, 14.786], [1.713, 4.768, 15.755], [9.009, 6.539, 17.351], [9.109, 3.129, 13.133], [0.776, 7.18, 19.617], [7.597, 3.825, 18.158], [0.534, 3.452, 18.166], [4.735, 6.535, 15.954], [0.306, 2.375, 15.814], [9.675, 6.082, 19.893], [2.248, 4.589, 18.231], [3.75, 3.536, 11.069], [7.285, 0.305, 15.264], [6.28, 9.441, 11.494], [3.75, 3.131, 17.98], [1.149, 7.824, 15.715], [7.508, 3.712, 15.856], [8.629, 9.608, 16.251], [3.038, 2.624, 15.091], [0.114, 5.836, 13.761], [5.27, 8.821, 19.883]]}, "run_times": ["melt and quench of 2 cells with the learned potential PET-MAD, 64 runs (165 atoms): 2,189 to 5,012 s each on 4 vCPUs (AMD EPYC, Intel Xeon).", "r²SCAN relaxation, 127 runs (165 atoms): 136 to 1,533 s each on 16 vCPUs (AMD EPYC, Intel Xeon).", "HSE06 single point, 4 runs (165 atoms): 758 to 1,166 s each on 16 vCPUs (Intel Xeon)."]}